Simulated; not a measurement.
{"formula": "KPaPd2Sb2", "space_group": "P-3m1", "property": "band gap", "method": {"name": "HSE06, without phonons or spin–orbit coupling, but for the values that name the coupling", "program": "dft", "known_error": "In our three tests on gaps that end in an empty f level, HSE06 without spin–orbit coupling lay 0 to 1.1 eV above the measured optical gap."}, "notes": ["HSE06's band edges were sought on its k-mesh, at points where the ground state's bands lie at or near their edges, and where its own levels pointed to a narrower gap. So a place that symmetry doesn't fix is usually taken from those bands, and is only rough.", "The change that spin–orbit coupling makes to the gap is from HSE06 made self-consistent with it.", "Coordinates of k are in the reciprocal axes of the conventional cell.", "The remaining notes are on the crystal's structure and ground state.", "Few compounds of Pa have been made, so a missing competing phase is likelier than usual.", "The ground state's two gaps alone don't show whether spin–orbit coupling has inverted the bands."], "caution": "Some of these results are doubtful; see the notes after them.", "structure": {"cell": {"a": 4.534, "c": 8.797}, "sites": [["K", "1a", 0, 0, 0], ["Pa", "1b", 0, 0, 0.5], ["Pd", "2d", "1/3", "2/3", 0.3229], ["Sb", "2d", "1/3", "2/3", 0.7221]], "relaxed_in": "r²SCAN+rVV10", "starting_structure": "a calculated one from the Alexandria database"}, "values": {"band_gap_eV": 0.47, "gap_type": "indirect", "valence_top_at": "Γ", "conduction_bottom_at": "near k = (0.5, 0, 0.33)", "least_direct_gap_eV": 0.6, "least_direct_gap_at": "A", "band_gap_with_spin_orbit_eV": 0.36, "least_direct_gap_with_spin_orbit_eV": 0.59}, "ground_state": {"method": "r²SCAN+rVV10", "program": "dft", "energy_above_hull_meV_per_atom": 14, "band_gap_eV": 0.09, "band_gap_with_spin_orbit_eV": 0.21, "magnetic_order": "none"}, "notes_on_the_results": {"notes": ["In so narrow a gap the coupling may have inverted the bands, which this calculation doesn't check."]}, "run_times": {"this_property": ["HSE06 single point with band energies, 2 runs (6 atoms, 108 k-points): 87 s (bands at 5 k-points) and 1.7 min (bands at 4 k-points) on 16 vCPUs (Intel Xeon).", "HSE06+SOC single point with band energies, 2 runs (6 atoms, 108 k-points): 6.2 min (bands at 2 k-points) and 7.7 min (bands at 4 k-points) on 16 vCPUs (Intel Xeon).", "Together these used 4.5 vCPU-hours."]}}